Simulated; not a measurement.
{"formula": "SrB6", "space_group": "Pm-3m", "property": "relaxed structure and ground state", "method": {"name": "r²SCAN0", "program": "dft", "in_general": "The crystal is relaxed with density functional theory in a plane-wave PAW code, using r²SCAN0, a hybrid of r²SCAN with a quarter of exact exchange, with spin. DFT starts from a learned potential's guess (PET-MAD or PET-OMat) where that lies near the starting structure, and from the starting structure too where the guess goes far. A few collinear magnetic orders are tried wherever a moment survives, and the relaxation keeps the starting symmetry unless such an order lowers it. All this is at 0 K, for perfectly ordered crystals, without zero-point energy, spin–orbit coupling, a Hubbard U or long-range dispersion forces. Here r²SCAN relaxes each crystal first and searches its magnetic orders. r²SCAN0 then relaxes it again on a coarser k-mesh, and its energy is corrected to the usual mesh by the change that r²SCAN shows between the two. In HSE06, where we tested it, that leaves an error of about 2 meV per atom in an insulator, and up to 20 in a metal. Where both functionals give a crystal no moments and a gap of over 0.15 eV, and r²SCAN shows that the coarser mesh displaces its structure, that is corrected in the same way."}, "caution": "Some of these results are doubtful; see the notes after them.", "values": {"volume_Å3_per_atom": 10.42, "density_g_per_cm3": 3.47, "formation_energy_eV_per_atom": -0.532, "band_gap_eV": 1.13, "least_direct_gap_eV": 1.13, "magnetic_order": "none"}, "structure": {"cell": {"a": 4.179}, "sites": [["Sr", "1a", 0, 0, 0], ["B", "6f", 0.2041, 0.5, 0.5]], "relaxed_in": "r²SCAN0", "starting_structure": "a measured one from the Crystallography Open Database", "before_relaxation": {"space_group": "Pm-3m", "cell": {"a": 4.19}, "sites": [["Sr", "1a", 0, 0, 0], ["B", "6f", 0.207, 0.5, 0.5]]}}, "measured": ["Measured at an unlisted temperature: a = 4.190 Å (Wyckoff, The Structure of Crystals, supplement to the second edition, 1935; COD 5910016). Cells that old were often given in kX units, and so may be 0.2% too short. The relaxed volume is 0.8% smaller. In the measured cell, the relaxed fractional coordinates put every atom within 0.02 Å of its measured place."], "notes_on_the_results": {"notes": ["Relaxed SrB₆: space group Pm-3m, 7 atoms in the primitive cell, 10.42 Å³ per atom, 3.47 g/cm³", "Neighbours: Sr has 24 B at 3.08 Å. B has 5 B (1 at 1.71 and 4 at 1.75 Å) and 4 Sr at 3.08 Å.", "Formation energy: −0.532 eV per atom, from fcc Sr (space group Fm-3m, ferromagnetic in the lowest state that our search found in r²SCAN0, unlike the real metal) and α-rhombohedral B (space group R-3m).", "Magnetism: no moments.", "r²SCAN had relaxed the crystal to 10.50 Å³ per atom.", "Band gap (r²SCAN0): 1.13 eV, direct, at X. On this structure r²SCAN has no gap. r²SCAN0 is meant for wide gaps. In our tests, those that it put under 5 eV were 0.8 eV too wide on average."], "on_the_method": {"caveats": ["On this structure r²SCAN has no gap. r²SCAN0 is meant for wide gaps. In our tests, those that it put under 5 eV were 0.8 eV too wide on average."]}}, "run_times": {"this_calculation": ["The learned potential PET-MAD, first guess at the structure, which DFT may not use (7 atoms): 11 s on 4 vCPUs (Intel Xeon).", "r²SCAN single point, 9 runs (7 atoms): from 2 s (108 k-points) to 12 s (256 k-points, spin-polarised, light settings) on 4 vCPUs, summing to 39 s.", "r²SCAN relaxation (7 atoms, 500 k-points, 7 steps): 5 s on 4 vCPUs (Intel Xeon 6975P-C).", "r²SCAN0 relaxation (7 atoms, 108 k-points, 4 steps): 10 s on 16 vCPUs (AMD EPYC).", "r²SCAN single point with band energies, 4 runs (7 atoms, 686 k-points): from 3 s (bands at 10 k-points) to 6 s (bands at 338 k-points) on 4 vCPUs (AMD EPYC), summing to 16 s.", "r²SCAN0 single point (7 atoms, 256 k-points): 8 s on 16 vCPUs (AMD EPYC).", "Together these used 9.5 vCPU-minutes."]}}